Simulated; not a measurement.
{"formula": "InAlP2", "space_group": "P-4m2", "property": "a dopant's or impurity's charge states, levels and formation energy", "of": {"defect": "interstitial Au"}, "series": ["Guests between the atoms in InAlP2 (P-4m2)", "Au between the atoms in different crystals"], "results": {"r²SCAN": {"method": {"name": "r²SCAN supercell at one k-point, searched from several starting structures in PBEsol, corrected for its size, and set against HSE06's band edges, with the energies of the states that are stable or nearly so from a larger supercell of 96 atoms", "program": "VASP 6.6.1 for the supercells and the alignment of the band edges, and our DFT code for the host's permittivities, gap in HSE06 and competing phases, with our own scripts for the search, the relaxations and the size correction", "known_error": "As it's run here, against 10 measured levels of interstitials (all in Si or Ge), this method was 0.08 eV off on average, or 7% of the gap (18% at worst), where guessing mid-gap is 27% off. Any that it didn't find in the gap (2) count as at its edge. That passed our mark. As it's run here, against 33 measured levels of 4d and 5d metals on a site (21 in Si or Ge), this method was 0.18 eV off on average, or 14% of the gap (35% at worst), and mostly too high, where guessing mid-gap is 26% off. Any that it didn't find in the gap (5) count as at its edge. That passed our mark. The tests of the method as it's run here weren't blind: the calculation, and our rules for which values count, were refined after results on those cases had been seen, though nothing was fitted to them. Formation energies were checked only for 8 interstitial 3d metals in Si, and were 0.43 eV (16%) from measured ones on average, and mostly too low.", "formation_energies": "They are VASP's, all raised by 0.01 eV, which is our DFT code's difference from it on single points at a charge of +1, each with its own elements. That is because VASP's PAW files here are lighter."}, "values": {"host_band_gap_in_HSE06_eV": 2.27, "stable_charges": null, "transition_levels": [{"charges": "+1/0", "above_valence_band_eV": null, "below_conduction_band_eV": null}, {"charges": "0/-1", "above_valence_band_eV": null, "below_conduction_band_eV": null}], "formation_energy_with_fermi_level_at_valence_band_top_eV": {"+2": 1.45, "+1": 1.14, "0": null, "-1": 4.49}, "formation_energy_with_fermi_level_in_mid_gap_eV": null, "growth_for_these_energies": {"favours_the_defect": "most", "chemical_potentials_from_elements_at_0_K_eV": {"Au": -0.06}, "in_equilibrium_with": ["the phases into which the crystal would decompose, in its place", "solid AuP from Alexandria", "solid AuIn from our own calculations", "solid InP from the Materials Project"]}, "unpaired_electrons": {"+1": 0, "0": 1, "-1": 0}}, "bader_charges": {"method": "Bader's partition of r²SCAN's density in our DFT code, on VASP's structures and spins, in units of e. They are usually much smaller than formal charges.", "by_the_cell's_charge": {"+1": {"guest": -0.45, "nearest_neighbours": [{"element": "In", "count": 1, "mean_charge": 0.96, "in_the_perfect_crystal": 0.97}, {"element": "Al", "count": 2, "mean_charge": 2.22, "in_the_perfect_crystal": 2.2}, {"element": "P", "count": 3, "mean_charge": -1.37, "in_the_perfect_crystal": -1.58}]}, "−1": {"guest": -0.35, "nearest_neighbours": [{"element": "In", "count": 1, "mean_charge": 0.49, "in_the_perfect_crystal": 0.97}, {"element": "P", "count": 2, "mean_charge": -1.4, "in_the_perfect_crystal": -1.58}]}}}, "second_code": {"method": "Our DFT code repeated the stable states in r²SCAN as single points on VASP's structures and spins, with its own PAW files and its own energies of the elements. It then searched each for a lower electronic state, with the spin free and the atoms held. The structures, the band edges, any change in a larger supercell and any hydrogen-like estimate are taken from the first calculation, so those aren't checked. For a localised carrier only the closed shell at its structure was repeated, since its energy is taken from that.", "search_by_charge": {"+1": "It found no state more than 0.05 eV lower.", "−1": "It found no state more than 0.05 eV lower."}}}, "HSE06": {"method": {"name": "HSE06 supercell at one k-point, with the atoms relaxed from where r²SCAN left them after a search in PBEsol, and corrected for its size, with r²SCAN's changes of energy in a larger supercell of 96 atoms", "program": "Our DFT code, after the semilocal runs in VASP 6.6.1, with our own scripts for the search, the relaxations and the size correction", "known_error": "As it's run here, against 9 measured levels of interstitials (all in Si or Ge), this method was 0.13 eV off on average, or 12% of the gap (28% at worst), where guessing mid-gap is 26% off. Any that it didn't find in the gap (2) count as at its edge. That missed our pass mark, since it lacked over a fifth of the levels. It gave no value for 1 more. As it's run here, against 33 measured levels of 4d and 5d metals on a site (21 in Si or Ge), this method was 0.12 eV off on average, or 10% of the gap (32% at worst), and mostly too high, where guessing mid-gap is 26% off. Any that it didn't find in the gap (6) count as at its edge. That passed our mark. The tests of the method as it's run here weren't blind: the calculation, and our rules for which values count, were refined after results on those cases had been seen, though nothing was fitted to them."}, "values": {"host_band_gap_eV": 2.27, "stable_charges": [1, 0, -1], "transition_levels": [{"charges": "+1/0", "above_valence_band_eV": 1.65, "below_conduction_band_eV": 0.62}, {"charges": "0/-1", "above_valence_band_eV": 1.72, "below_conduction_band_eV": 0.55}], "capture_of_a_carrier": {"charge_before": 0, "captures": "hole", "zero_phonon_line_eV": 1.65, "relaxation_energy_eV": 0.55, "mean_phonon_energy_meV": 21, "huang_rhys_factor": null, "classical_barrier_to_nonradiative_capture_eV": 0.56, "emission_peak_if_radiative_eV": 1.1, "emission_width_at_300_K_eV": 0.41}}}, "DD-RSH-CAM": {"method": {"name": "DD-RSH-CAM supercell at one k-point, with the atoms relaxed from where r²SCAN left them after a search in PBEsol, and corrected for its size, with r²SCAN's changes of energy in a larger supercell of 96 atoms", "program": "Our DFT code, after the semilocal runs in VASP 6.6.1, with our own scripts for the search, the relaxations and the size correction", "known_error": "As it's run here, against 9 measured levels of interstitials (all in Si or Ge), this method was 0.23 eV off on average, or 20% of the gap (54% at worst), and mostly too high, where guessing mid-gap is 26% off. Any that it didn't find in the gap (2) count as at its edge. That missed our pass mark, since it lacked over a fifth of the levels. It gave no value for 1 more. As it's run here, against 31 measured levels of 4d and 5d metals on a site (21 in Si or Ge), this method was 0.17 eV off on average, or 13% of the gap (32% at worst), and mostly too high, where guessing mid-gap is 25% off. Any that it didn't find in the gap (6) count as at its edge. That passed our mark. It gave no value for 2 more. The tests of the method as it's run here weren't blind: the calculation, and our rules for which values count, were refined after results on those cases had been seen, though nothing was fitted to them."}, "values": {"host_band_gap_eV": 2.38, "stable_charges": [1, 0, -1], "transition_levels": [{"charges": "+1/0", "above_valence_band_eV": 1.72, "below_conduction_band_eV": 0.66}, {"charges": "0/-1", "above_valence_band_eV": 1.79}], "capture_of_a_carrier": {"charge_before": 0, "captures": "hole", "zero_phonon_line_eV": 1.72, "relaxation_energy_eV": 0.53, "mean_phonon_energy_meV": 21, "huang_rhys_factor": null, "classical_barrier_to_nonradiative_capture_eV": 0.67, "emission_peak_if_radiative_eV": 1.19, "emission_width_at_300_K_eV": 0.4}}}}, "formation_energy_from_the_elements_in_mid_gap": {"about": "The guest comes from its element at 0 K, and any atom that it replaces returns to its own, so no compound limits their chemical potentials. The Fermi level is in the middle of HSE06's gap, and each method has its own lowest charge there. The elements have r²SCAN's structures and magnetic orders in each method, but for weak moments and moves worth under 0.05 eV, and any change that r²SCAN found in a larger supercell is added in each. Unless it's noted otherwise, the r²SCAN and rev-vdW-DF2 values are VASP's, shifted by our DFT code's difference from it on single points in r²SCAN. The HSE06 value comes from the same code and supercells as its levels, with no dispersion forces. The rev-vdW-DF2 value comes from single points in VASP on r²SCAN's structures and spins, at each charge within 0.5 eV of the lowest in r²SCAN. HSE06's and rev-vdW-DF2's formation energies haven't been checked against measurements.", "r²SCAN": {"no_value": "It isn't settled in this method."}, "HSE06": {"program": "our DFT code", "charge": 1, "energy_eV": 2.19, "by_charge_with_fermi_level_at_valence_band_top_eV": {"+1": 1.06, "0": 2.71, "−1": 4.42}}, "rev-vdW-DF2": {"no_value": "It isn't settled in this method."}}, "explaining_quantities": {"about": "These are for the first supercell, and the charges that came out stable, except those whose energy is only an estimate. Each functional relaxes from the last one's structure, and stops once it's predicted to gain under 8 meV more (16 in r²SCAN, after its first step), so distances may be a few hundredths of an Å off its own minimum, or still the last one's. One k-point can split bonds that should be equal, by as much as 6% for a soft centre in a narrow gap, and so a splitting of that size doesn't show a real distortion. A guest's move off its site may be false too. Orbitals are Kohn–Sham ones at the supercell's one k-point, which misses the band edges, and count from that functional's own valence-band top with no correction for the cell's charge, so they aren't transition levels. The nearest atoms needn't all be bonded.", "host_band_edges_on_r²SCAN's_structure_with_the_mean_potentials_aligned": {"r²SCAN": {"valence_band_top_eV": 0.0, "conduction_band_bottom_eV": 1.92}, "HSE06": {"valence_band_top_eV": -0.27, "conduction_band_bottom_eV": 2.0}}, "host_static_permittivity_in_r²SCAN_principal_values": [10.9, 10.9, 11.0], "r²SCAN": {"moments_and_shares": "within VASP's atomic spheres", "by_charge": {"+1": {"is_settled": false, "nearest_atoms_Å": {"P": [2.36, 2.4, 2.6], "In": [2.58], "Al": [2.7, 2.73]}, "largest_move_of_a_host_atom_Å": 0.47, "the_cell's_moment_μB": 0, "highest_filled_orbital": {"eV": -0.21, "percent_on_the_guest": 16}, "lowest_empty_orbital": {"eV": 1.95, "percent_on_the_guest": 14}}, "0": {"is_settled": false, "nearest_atoms_Å": {"P": [2.29, 2.34], "In": [2.63], "Al": [3.11]}, "largest_move_of_a_host_atom_Å": 1.24, "percent_of_the_trapped_carrier_on_the_guest": 2}, "-1": {"is_settled": false, "nearest_atoms_Å": {"P": [2.3, 2.33], "In": [2.67], "Al": [3.18]}, "largest_move_of_a_host_atom_Å": 1.38, "the_cell's_moment_μB": 0, "highest_filled_orbital": {"eV": 1.09, "percent_on_the_guest": 2}, "lowest_empty_orbital": {"eV": 2.22, "percent_on_the_guest": 3}}}}, "HSE06": {"moments_and_shares": "Hirshfeld's and Voronoi's, in our DFT code", "by_charge": {"+1": {"nearest_atoms_Å": {"P": [2.36, 2.4, 2.6], "In": [2.58], "Al": [2.71, 2.74]}, "largest_move_of_a_host_atom_Å": 0.47, "the_cell's_moment_μB": 0, "highest_filled_orbital": {"eV": -0.22, "percent_on_the_guest": 8}, "lowest_empty_orbital": {"eV": 2.38, "percent_on_the_guest": 5}}, "0": {"nearest_atoms_Å": {"P": [2.29, 2.34], "In": [2.64], "Al": [3.13]}, "largest_move_of_a_host_atom_Å": 1.25, "the_cell's_moment_μB": 1, "moment_on_the_guest_μB": 0.01, "highest_filled_orbital": {"eV": 1.14, "percent_on_the_guest": 1}, "lowest_empty_orbital": {"eV": 2.05, "percent_on_the_guest": 2}}, "-1": {"nearest_atoms_Å": {"P": [2.3, 2.33], "In": [2.69], "Al": [3.19]}, "largest_move_of_a_host_atom_Å": 1.4, "the_cell's_moment_μB": 0, "highest_filled_orbital": {"eV": 1.17, "percent_on_the_guest": 1}, "lowest_empty_orbital": {"eV": 2.61, "percent_on_the_guest": 1}}}}, "DD-RSH-CAM": {"moments_and_shares": "Hirshfeld's and Voronoi's, in our DFT code", "by_charge": {"+1": {"nearest_atoms_Å": {"P": [2.36, 2.4, 2.6], "In": [2.58], "Al": [2.71, 2.74]}, "largest_move_of_a_host_atom_Å": 0.47, "the_cell's_moment_μB": 0, "highest_filled_orbital": {"eV": -0.24, "percent_on_the_guest": 7}, "lowest_empty_orbital": {"eV": 2.51, "percent_on_the_guest": 5}}, "0": {"nearest_atoms_Å": {"P": [2.3, 2.34], "In": [2.64], "Al": [3.13]}, "largest_move_of_a_host_atom_Å": 1.25, "the_cell's_moment_μB": 1, "moment_on_the_guest_μB": 0.01, "highest_filled_orbital": {"eV": 1.15, "percent_on_the_guest": 1}, "lowest_empty_orbital": {"eV": 2.19, "percent_on_the_guest": 1}}, "-1": {"nearest_atoms_Å": {"P": [2.3, 2.33], "In": [2.69], "Al": [3.19]}, "largest_move_of_a_host_atom_Å": 1.39, "the_cell's_moment_μB": 0, "highest_filled_orbital": {"eV": 1.18, "percent_on_the_guest": 1}, "lowest_empty_orbital": {"eV": 2.73, "percent_on_the_guest": 1}}}}}, "structure": {"host": {"relaxed_in": "r²SCAN", "relaxed_by": "our DFT code", "cell": {"a": 4.016, "c": 5.694}, "sites": [["In", "1a", 0, 0, 0], ["Al", "1c", 0.5, 0.5, 0.5], ["P", "2g", 0, 0.5, 0.2724]], "starting_structure": "a calculated one, made by putting other elements into a structure from the Materials Project or the Crystallography Open Database and relaxing it with the learned potential PET-OMat"}, "defect_in_r²SCAN": {"supercell_vectors_Å": [[-4.016, -8.033, -5.694], [4.016, -8.033, 5.694], [-8.033, 4.016, 5.694]], "the_16_nearest_atoms_from_the_guest_by_charge_Å": {"+1, not settled": [["P", -2.26, 0.58, 0.33], ["P", 2.27, 0.61, 0.5], ["In", 0.23, 0.68, 2.48], ["P", 0.01, -1.47, -2.14], ["Al", 2.11, -1.48, -0.8], ["Al", -2.12, -1.47, -0.9], ["P", 0.02, 2.57, -2.07], ["Al", 2.06, 2.61, -0.81], ["Al", -2.06, 2.62, -0.86], ["In", 0.03, 0.57, -3.66], ["In", 0.01, -3.36, 2.02], ["P", -2.01, -3.38, 0.51], ["P", 0.03, -1.46, 3.71], ["P", 2.05, -3.43, 0.53], ["In", -4.01, 0.55, 2.15], ["P", 0.02, 2.75, 3.73]], "0, not settled": [["P", -2.28, 0.13, -0.22], ["P", 2.32, 0.14, -0.21], ["In", 0.93, 0.19, 2.45], ["Al", -2.05, -1.89, -1.38], ["Al", 2.1, -1.9, -1.36], ["P", 0.03, -1.9, -2.59], ["Al", -2.05, 2.17, -1.38], ["Al", 2.1, 2.2, -1.38], ["P", 0.03, 2.16, -2.59], ["P", 0.05, -1.98, 3.31], ["In", 0.05, -3.76, 1.54], ["P", 0.04, 2.34, 3.33], ["In", 0.04, 0.13, -4.11], ["P", -1.98, -3.77, 0.07], ["In", -3.97, 0.11, 1.61], ["In", 0.05, 4.08, 1.52]], "-1, not settled": [["P", -2.29, 0.04, -0.24], ["P", 2.3, 0.04, -0.37], ["In", 1.01, 0.12, 2.47], ["Al", 2.01, -2.01, -1.43], ["Al", -2.13, -1.99, -1.41], ["Al", 2.02, 2.09, -1.45], ["Al", -2.12, 2.08, -1.4], ["P", -0.06, -2.0, -2.64], ["P", -0.06, 2.07, -2.64], ["P", -0.06, -2.03, 3.25], ["P", -0.08, 2.24, 3.29], ["In", -0.04, -3.84, 1.52], ["In", -0.03, 0.03, -4.14], ["In", 3.82, 0.08, 1.77], ["In", -0.02, 3.98, 1.5], ["In", -4.0, 0.0, 1.57]]}}}, "notes": {"on all the methods": ["Charges from +3 to −1 were calculated, in a supercell of 48 atoms whose images lie 10.6 Å apart. There, at one mean-value k-point, away from Γ, VASP relaxed 122 defect structures with PBEsol, and then, with r²SCAN, the best at each charge that the defect held. A relaxation stops, often at its first step in the second functional, once it is predicted to gain under 4 meV more in the first or 8 meV in the second (16 after its first step), and that gain is counted. One that runs out of steps may have up to 50 meV left. The size correction (after Kumagai and Oba) uses a static permittivity of 10.9 to 11.0 by axis. Of the structures in PBEsol, 84 began from random places, at charges of +2, +1, 0 and −1, and one of these came to no usable end. An earlier best structure at each such charge was also relaxed further in PBEsol, towards a tolerance of 0.2 meV. Where PBEsol left other forms near the best there, the lowest few were relaxed in r²SCAN too. Last, five in PBEsol began from the best structure of a nearby charge. That stage, with its finds carried to nearby charges, lowered the first supercell's own state by 0.45 eV at +2, 0.13 eV at +1, 0.17 eV at 0 and 0.34 eV at −1.", "Only its likeliest places and some random ones were calculated, so a lower one may have been missed.", "A guest that takes a host atom's site, and leaves that atom between the others, can count as this defect too, but the search often misses such forms. The values aren't compared with those of the two as separate defects, which may cost less.", "Only the nearest neighbours are listed, so longer bonds may be left out.", "Every value leaves out spin–orbit coupling, which in r²SCAN narrows the host's gap by 0.05 eV (3%). It is strong in the 5d shell of Au, so any level or spin that involves that shell is less sure.", "The host was relaxed with its symmetry kept. On a coarser k-mesh that both codes took, VASP's gap with the supercell's PAW files differs from our DFT code's in HSE06 by +0.003 eV (+0.1%), and in DD-RSH-CAM by +0.011 eV (+0.5%).", "DD-RSH-CAM's share of exact exchange comes from the electronic permittivity in r²SCAN, and wasn't made self-consistent. Fitted to the screening in the random-phase approximation on r²SCAN's bands, its inverse range is 1.22 Å⁻¹.", "The search can still miss a lower structure. In 91 settled defects of a random sample, twelve further random starting structures at each charge that they held lowered the least energy at some Fermi level by over 0.1 eV in 11, in r²SCAN's first supercell. The median of those falls was 0.4 eV (17% of the gap), and the largest 1.9 eV. Counting unstable charges too, 27 of 424 states fell by over 0.1 eV. This record's search had one more round than was tested there, and how often that still misses a structure wasn't measured.", "At a charge of +2, +1, 0 and −1, the search's last stage replaced its earlier state, for a gain of under 0.5 eV. That earlier state could still be the lower in a larger supercell or a hybrid.", "To scale any error here, 0.1 eV is 4.4% of this crystal's gap in HSE06. The tests and other runs of ours that the methods' notes cite mostly used earlier builds of the programs."], "on r²SCAN": ["Aligned by the mean electrostatic potential, HSE06's valence-band top lies 0.27 eV below r²SCAN's, and its conduction-band bottom 0.08 eV above r²SCAN's, whose gap is 1.92 eV with the supercell's settings. Unless it is said below, a deep level stays put while those edges move, so its depth changes by that edge's shift.", "With r²SCAN, VASP also relaxed the states that are stable or nearly so in a larger supercell, of 96 atoms whose images lie 13.9 Å apart, and corrected them likewise. That changed their energies by 0.00 eV at +1, −0.01 eV at 0, 0.00 eV at 0 with the electron trapped and −0.01 eV at −1. The results include those changes, while the structures and the relaxation that follows a capture are the first cell's. Any other charge takes the change of the nearest one that was repeated without a trapped carrier. Counting from the valence-band top, the first cell alone gave (+1/0) at 1.51 eV; (0/−1) unsettled at 1.85 eV. Not all of that is settled.", "The charges' crossing (+1/−1) lies 1.67 eV above the valence-band top.", "At a charge of +1, it has 3 P at 2.36 to 2.60 Å, 1 In at 2.58 Å and 2 Al at 2.70 to 2.73 Å. At a charge of −1, it has 2 P at 2.30 to 2.33 Å and 1 In at 2.67 Å, and one In atom has moved 1.4 Å away from it. At a charge of 0 the defect has the localised electron. 39% of its orbital is on one In, with 25% in all on three P nearby. The In's 3 bonds to P, of 2.43 to 2.84 Å, lengthen by between 0.02 and 0.17 Å. The In moves 0.82 Å relative to those neighbours.", "These energies put the crystal 14 meV per atom above its competing phases of other formulas, which is within the functional's error, so it is taken as level with them, which narrows the chemical potentials' range or fixes them. From its element at 0 K, whatever else that would form, it costs 0.06 eV less.", "The following capture's numbers are only for information, and aren't settled, since the energy of one of its two charges isn't. At a charge of 0 the defect can capture a hole from the valence-band top, which frees 1.52 eV. The atoms then move, by 12.7 amu^½ Å in mass-weighted distance, and give 0.58 eV to phonons, so the emission peaks at 0.94 eV. Of that relaxation, 0.04 eV is the correction for the cell's size, mostly for the ions' polarisation beyond it. The motion and its forces are only those within the cell. By the forces that set off that motion, the phonons' mean energy is 21 meV, and so the Huang–Rhys factor is 28. That makes the band 0.26 eV wide at half its height in the cold, and 0.42 eV at 300 K. The two states' parabolas cross 0.38 eV up, which is the classical barrier to capture without light. Any error in HSE06's gap passes into these energies.", "Where Au has a partly filled d or f shell, its levels are less sure, since r²SCAN misplaces such a shell.", "At a charge of 0 the electron is loosely trapped. In our tests such ones came out up to 1.1 eV deeper than in HSE06, so that charge's energy and levels aren't settled. That charge may be the lowest in mid-gap, so the energy there isn't settled.", "These numbers aren't settled, and are only for information. The charges that came out stable are +1, 0 and −1. With the Fermi level at the valence-band top, the formation energy came out at 2.65 eV at a charge of 0. A localised carrier's energy is from an orbital of the distorted cell without it, and moves with its band edge from r²SCAN to HSE06. Counted from the valence-band top, the runs put the level (+1/0) at 1.52 eV and the level (0/−1) at 1.83 eV. In mid-gap the formation energy came out at 2.27 eV.", "With the Fermi level at the valence-band top, the formation energy is 2.82 eV at a charge of +3. By these runs that charge is never stable, and in a larger cell the defect may not keep it.", "The chemical potentials rest on energies at 0 K in r²SCAN, by our DFT code, of the elements, the host and any competing phases, each relaxed within its symmetry and searched for lower magnetic states in small cells. Those phases were picked from lists of known and predicted crystals by earlier calculations and learned potentials' estimates, so one may have been missed. Unmeasured cells that seem to be only the host with a little of the guest weren't counted.", "The potentials depend on a compound of which our lists have no measured structure. If it isn't really so stable, the defect would usually cost less."], "on HSE06": ["Our DFT code then relaxed the perfect cell and six of the defect's structures in HSE06, on the same lattice. The perfect cell's atoms hardly moved. The valence-band top and the gap of 2.27 eV are HSE06's by our DFT code for the crystal's own cell, whose atoms were relaxed likewise, but on a k-mesh and with its symmetry kept. That hardly changed the gap.", "At each structure's end our DFT code searched for a lower electronic state, with the net spin free. The atoms were held in that search, so it can miss a state that is lower only once they have moved. At a charge of +3 the state that counts is that search's, with opposed moments and no net spin, and lies 0.09 eV below the state with no net spin from which the search began, which is part of its gain on relaxing.", "With r²SCAN, VASP also relaxed the states that are stable or nearly so in a larger supercell, of 96 atoms whose images lie 13.9 Å apart, and corrected them likewise. That changed their energies by 0.00 eV at +1, 0.00 eV at 0 and −0.01 eV at −1. HSE06 wasn't run in that cell, and its energies at those charges are given the same changes. Any other charge takes the change of the nearest one that was repeated without a trapped carrier. Where its own electron is spread and not trapped, that state takes the change of the one without it.", "As the Fermi level rises through the gap, the defect's charge goes from +1 to 0, then −1. (+1/0) lies 1.65 eV above the valence-band top and 0.62 eV below the conduction-band bottom. (0/−1) lies 1.72 eV above the valence-band top and 0.55 eV below the conduction-band bottom.", "Counting from the valence-band top, the study from r²SCAN's energies, in the same gap, has (+1/0) at 1.52 eV; (0/−1) unsettled at 1.83 eV. That study's energy at a charge of 0 isn't plain r²SCAN's, whose self-interaction tends to spread a carrier. The trapped electron's energy is taken from its orbital, as calculated in the same structure without that carrier. Not all of that study's levels are settled.", "At a charge of +1, it has 3 P at 2.36 to 2.60 Å, 1 In at 2.58 Å and 2 Al at 2.71 to 2.74 Å. At a charge of 0, with one unpaired electron, it has 2 P at 2.29 to 2.34 Å and 1 In at 2.64 Å, and one In atom has moved 1.2 Å away from it. At a charge of −1, it has 2 P at 2.30 to 2.33 Å and 1 In at 2.69 Å, and one In atom has moved 1.4 Å away from it.", "The defect's own relaxation in HSE06 gained 0.11 eV at +3, 0.01 eV at +2, 0.00 eV at +1, 0.01 eV at 0 and 0.01 eV at −1. With self-interaction taken out, the study in r²SCAN traps an electron 0.75 eV from the conduction-band bottom, at a charge of 0. Methods can differ by half an eV or more on such a carrier, even on one structure.", "At a charge of 0 the defect can capture a hole from the valence-band top, which frees 1.65 eV. The atoms then move, by 12.7 amu^½ Å in mass-weighted distance, and give 0.55 eV to phonons, so the emission peaks at 1.10 eV. By the forces that set off that motion, the phonons' mean energy is 21 meV. That makes the band 0.25 eV wide at half its height in the cold, and 0.41 eV at 300 K. The two states' parabolas cross 0.56 eV up, which is the classical barrier to capture without light. Any error in HSE06's gap passes into these energies. Stiff modes rule the phonons' mean energy, and far softer ones the atoms' motion, so that Huang–Rhys factor can't be trusted. This isn't the light of a transition within Au's own d or f shells, which wasn't calculated. This hybrid's light, as it's calculated here, wasn't checked against measurement.", "Where Au has a partly filled d or f shell, its levels are less sure, since its starting structures and spins come from semilocal functionals, and a hybrid too can misplace such a shell.", "The charge 0 is stable by only 0.04 eV, which is within this method's error, so it may not be stable at all."], "on DD-RSH-CAM": ["Our DFT code then relaxed the perfect cell and six of the defect's structures in DD-RSH-CAM, on the same lattice. The perfect cell's atoms moved by up to 0.01 Å, which gained 0.00 eV, and the defect's structures were given the same moves beforehand. The valence-band top and the gap of 2.38 eV are DD-RSH-CAM's by our DFT code for the crystal's own cell, whose atoms were relaxed likewise, but on a k-mesh and with its symmetry kept. That hardly changed the gap. DD-RSH-CAM's share of exact exchange falls from 100% at short range to 12% at long range, which is the inverse of the crystal's electronic permittivity, and is half way between at 0.4 Å.", "At each structure's end our DFT code searched for a lower electronic state, with the net spin free. The atoms were held in that search, so it can miss a state that is lower only once they have moved. At a charge of +3 the state that counts is that search's, with opposed moments and no net spin, and lies 0.10 eV below the state with no net spin from which the search began, which is part of its gain on relaxing.", "With r²SCAN, VASP also relaxed the states that are stable or nearly so in a larger supercell, of 96 atoms whose images lie 13.9 Å apart, and corrected them likewise. That changed their energies by 0.00 eV at +1, 0.00 eV at 0 and −0.01 eV at −1. DD-RSH-CAM wasn't run in that cell, and its energies at those charges are given the same changes. Any other charge takes the change of the nearest one that was repeated without a trapped carrier. Where its own electron is spread and not trapped, that state takes the change of the one without it.", "As the Fermi level rises through the gap, the defect's charge goes from +1 to 0, then −1. (+1/0) lies 1.72 eV above the valence-band top and 0.66 eV below the conduction-band bottom. (0/−1) lies 1.79 eV above the valence-band top and 0.58 eV below the conduction-band bottom.", "Counting from the valence-band top, the study from r²SCAN's energies, in HSE06's gap of 2.3 eV, has (+1/0) at 1.52 eV; (0/−1) unsettled at 1.83 eV. That puts (+1/0) 0.75 eV below HSE06's conduction-band bottom. That study's energy at a charge of 0 isn't plain r²SCAN's, whose self-interaction tends to spread a carrier. The trapped electron's energy is taken from its orbital, as calculated in the same structure without that carrier. Not all of that study's levels are settled.", "At a charge of +1, it has 3 P at 2.36 to 2.60 Å, 1 In at 2.58 Å and 2 Al at 2.71 to 2.74 Å. At a charge of 0, with one unpaired electron, it has 2 P at 2.30 to 2.34 Å and 1 In at 2.64 Å, and one In atom has moved 1.2 Å away from it. At a charge of −1, it has 2 P at 2.30 to 2.33 Å and 1 In at 2.69 Å, and one In atom has moved 1.4 Å away from it.", "The defect's own relaxation in DD-RSH-CAM gained 0.11 eV at +3, 0.01 eV at +2, 0.01 eV at +1, 0.01 eV at 0 and 0.01 eV at −1. With self-interaction taken out, the study in r²SCAN traps an electron 0.75 eV from the conduction-band bottom, at a charge of 0. Methods can differ by half an eV or more on such a carrier, even on one structure.", "At a charge of 0 the defect can capture a hole from the valence-band top, which frees 1.72 eV. The atoms then move, by 12.7 amu^½ Å in mass-weighted distance, and give 0.53 eV to phonons, so the emission peaks at 1.19 eV. By the forces that set off that motion, the phonons' mean energy is 21 meV. That makes the band 0.25 eV wide at half its height in the cold, and 0.40 eV at 300 K. The two states' parabolas cross 0.67 eV up, which is the classical barrier to capture without light. Any error in DD-RSH-CAM's gap passes into these energies. Stiff modes rule the phonons' mean energy, and far softer ones the atoms' motion, so that Huang–Rhys factor can't be trusted. This isn't the light of a transition within Au's own d or f shells, which wasn't calculated. This hybrid's light, as it's calculated here, wasn't checked against measurement.", "Where Au has a partly filled d or f shell, its levels are less sure, since its starting structures and spins come from semilocal functionals, and a hybrid too can misplace such a shell.", "The charge 0 is stable by only 0.04 eV, which is within this method's error, so it may not be stable at all."]}, "run_times": ["HSE06 single point, with a search for lower states, in our DFT code, 2 runs (48 to 49 atoms): 50 to 178 s each on 8 vCPUs (Intel Xeon).", "HSE06 relaxation, with a search for lower states, in our DFT code, 7 runs (48 to 49 atoms): 47 to 410 s each on 8 vCPUs (AMD EPYC, Intel Xeon).", "HSE06 band edges of the host in our DFT code, 2 runs (4 atoms): 12 to 17 s each on 16 vCPUs (Intel Xeon).", "HSE06 relaxation of the host's own cell in our DFT code (4 atoms): 10 s on 8 vCPUs (Intel Xeon).", "DD-RSH-CAM single point, with a search for lower states, in our DFT code, 2 runs (48 to 49 atoms): 78 to 170 s each on 8 vCPUs (AMD EPYC, Intel Xeon).", "DD-RSH-CAM relaxation, with a search for lower states, in our DFT code, 7 runs (48 to 49 atoms): 112 to 845 s each on 8 vCPUs (AMD EPYC, Intel Xeon).", "DD-RSH-CAM band edges of the host in our DFT code, 2 runs (4 atoms): 14 to 15 s each on 16 vCPUs (Intel Xeon).", "DD-RSH-CAM relaxation of the host's own cell in our DFT code (4 atoms): 28 s on 8 vCPUs (Intel Xeon).", "HSE06 single point of a reference in our DFT code (1 atoms): 9 s on 8 vCPUs (AMD EPYC).", "r²SCAN single point, with a search for lower states, in our DFT code, 4 runs (48 to 49 atoms): 30 to 96 s each on 8 vCPUs (AMD EPYC, Intel Xeon).", "r²SCAN single point of a reference in our DFT code (1 atoms): 3 s on 8 vCPUs (AMD EPYC)."]}